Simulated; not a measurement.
{"formula": "HfFe4Zn8", "space_group": "I4/mmm", "property": "electric field gradients and quadrupole couplings", "method": {"name": "r²SCAN", "program": "dft", "known_error": "In our tests on 74 crystals, none a known magnet or with a U, 83 quadrupole couplings lay typically 10% from the measured ones, but small ones can be far off, and in four salts with nearly degenerate d orbitals Fe's Mössbauer splittings were mostly 1.6 to 3 times too large."}, "notes": ["The gradients are for atoms at rest. Vzz is the tensor's principal value of largest size. A coupling is the size of eQVzz/h, for the isotope's tabulated quadrupole moment Q (Stone, IAEA, INDC(NDS)-0833, 2021). A site's number counts its element's sites in the structure's order.", "Spin–orbit coupling is left out, which can move the gradients at and beside Hf. In our tests it moved some heavy elements' by next to nothing, and Bi's in Bi₂Se₃ by over half.", "The gradients are those of the magnetic state, whose order, uneven filling of the orbitals or slight distortion can give a site a gradient or an asymmetry that the structure's symmetry forbids. Where it makes a site's atoms differ, the largest is given. An NQR line leaves out the hyperfine field of that order, which would split it.", "The remaining notes are on the crystal's structure and ground state.", "r²SCAN puts the magnetic metals Cr, Fe and Co too low in energy beside many of their compounds, so one that has been made can seem unstable, most of all where that element is among its competing phases.", "r²SCAN can give a metal moments that are too large, or that the real one lacks, and can choose the wrong order."], "caution": "Some of these results are doubtful; see the notes after them.", "values": {"sites": {"Hf": {"Vzz_1e21_V_per_m2": 16.0, "asymmetry": 0.0, "isotope": "177Hf", "quadrupole_coupling_size_MHz": 1308, "highest_NQR_line_MHz": 280}, "Fe": {"Vzz_1e21_V_per_m2": -8.58, "asymmetry": 0.6}, "Zn1": {"Vzz_1e21_V_per_m2": -5.47, "asymmetry": 0.18, "Vzz_axis": "at right angles to c", "isotope": "67Zn", "quadrupole_coupling_size_MHz": 16.1, "highest_NQR_line_MHz": 4.81}, "Zn2": {"Vzz_1e21_V_per_m2": -6.51, "asymmetry": 0.74, "Vzz_axis": "at right angles to c", "isotope": "67Zn", "quadrupole_coupling_size_MHz": 19.2, "highest_NQR_line_MHz": 5.3}}}, "structure": {"cell": {"a": 8.526, "c": 5.008}, "sites": [["Hf", "2a", 0, 0, 0], ["Fe", "8f", 0.25, 0.25, 0.25], ["Zn", "8i", 0.3394, 0, 0], ["Zn", "8j", 0.2827, 0.5, 0]], "relaxed_in": "r²SCAN", "starting_structure": "a guess, made by putting other elements into a known structure and scaling its cell"}, "ground_state": {"method": "r²SCAN", "program": "dft", "energy_above_hull_meV_per_atom": 93, "magnetic_order": "antiferromagnetic"}, "notes_on_the_results": {"notes": ["At Hf and Fe, a coarser mesh of k-points may change the gradient by up to a quarter, or by 0.04 × 10²¹ V/m² where it is small."]}, "run_times": {"this_property": ["r²SCAN single point with electric field gradients, 2 runs (13 atoms, spin-polarised): 43 s (1,215 k-points) and 62 s (500 k-points) on 16 vCPUs."]}}